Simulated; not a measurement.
{"formula": "ScMo3", "space_group": "Immm", "property": "relaxed structure and formation energy", "method": {"name": "r²SCAN", "program": "dft", "known_error": "On alloys and other crystals with few anions or none in our tests, it missed measured formation enthalpies by 0.05 eV per atom and volumes by 1.5% on average. Its competing phases and elements may have used any of our builds. Put on one zero, their energies agreed within 0.13 meV per atom in nine of ten, but about one magnetic run in fifty ended in another state."}, "notes": ["A learned potential took the relaxation's first steps, and DFT finished it. No distortion of lower symmetry was looked for, except any that an order of spins or orbitals brings, so the crystal may be unstable against one.", "The hull is built from a list of measured and predicted phases of these elements, in the same method. Most of those were relaxed by a learned potential and then loosely by DFT, which in a few left the potential's cell as it was.", "In our tests the cohesive energies of 22 transition metals missed by 0.4 eV per atom on average, and a compound carries its elements' errors in proportion.", "The states at the Fermi level are averaged over about 0.1 eV.", "A label such as Mo1 counts that element's sites, in the structure's order.", "The formation energy is relative to hcp Sc (ferromagnetic in r²SCAN, unlike the real metal; the moments lower that metal by about 40 meV per Sc atom) and bcc Mo.", "Our list of phases has no other structure of this formula, so none was compared."], "values": {"formation_energy_eV_per_atom": 0.095, "energy_above_hull_meV_per_atom": 95, "cohesive_energy_eV_per_atom": 5.13, "band_gap_eV": 0.0, "states_at_fermi_level_per_eV_per_atom": 0.95, "unenhanced_sommerfeld_coefficient_mJ_per_K2_per_mol_of_atoms": 2.23, "density_g_per_cm3": 8.31, "volume_Å3_per_atom": 16.63, "magnetic_order": "none", "dimensions_of_bonding": 3, "is_polar": false, "nearest_neighbours_Å": {"Mo–Mo": 2.67, "Sc–Mo": 2.8}, "neighbours": {"Sc": "12 Mo (4 at 2.80, 4 at 2.88 and 4 at 3.14 Å) and 2 Sc at 3.18 Å", "Mo1": "10 Mo (4 at 2.67, 2 at 3.18 and 4 at 3.33 Å) and 4 Sc at 2.80 Å", "Mo2": "10 Mo (6 at 2.67 to 2.81 and 4 at 3.18 to 3.33 Å) and 4 Sc (2 at 2.88 and 2 at 3.14 Å)"}, "lowest_mixture_of_other_formulas": [{"formula": "Mo", "share_of_atoms": 0.75}, {"formula": "Sc", "share_of_atoms": 0.25}], "energy_above_that_mixture_meV_per_atom": 95}, "structure": {"cell": {"a": 3.181, "b": 4.607, "c": 9.078}, "sites": [["Sc", "2a", 0, 0, 0], ["Mo", "2c", 0.5, 0.5, 0], ["Mo", "4j", 0.5, 0, 0.2644]], "relaxed_in": "r²SCAN", "before_relaxation": {"source": "a calculated one from the Alexandria database", "space_group": "Immm", "cell": {"a": 3.184, "b": 4.617, "c": 9.126}, "sites": [["Sc", "2a", 0, 0, 0], ["Mo", "2c", 0.5, 0.5, 0], ["Mo", "4j", 0.5, 0, 0.2627]]}}, "notes_on_the_results": {"notes": ["No lower state came from starting with parallel or opposed spins. The first, coarse run had moments, which died in the relaxation."]}, "run_times": {"relaxation_and_ground_state": ["The learned potential PET-MAD, first guess at the structure, which DFT may not use (4 atoms): 11 s on 4 vCPUs (AMD EPYC).", "r²SCAN single point, 16 runs: from 9 s (4 atoms, 480 k-points, light settings) to 35 s (8 atoms, 240 k-points, spin-polarised, light settings) on 4 vCPUs (Intel Xeon), summing to 4.9 min.", "r²SCAN single point (8 atoms, 288 k-points, spin-polarised, light settings): 7 s on 16 vCPUs (AMD EPYC).", "r²SCAN relaxation, 3 runs (4 atoms): from 7 s (512 k-points, spin-polarised, 7 steps) to 9 s (3,456 k-points, 6 steps) on 16 vCPUs (AMD EPYC), summing to 25 s.", "r²SCAN single point with band energies (4 atoms, 648 k-points, bands at 478 k-points): 27 s on 4 vCPUs (Intel Xeon).", "Together these used 31 vCPU-minutes."]}}